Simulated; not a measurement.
{"formula": "Ti3PtN", "space_group": "Pm-3m", "property": "plasma frequency and Fermi velocity", "method": {"name": "r²SCAN", "program": "The DFT code and BoltzTraP2 26.3.1", "known_error": "In our tests on 28 metals, its plasma frequencies missed the measured ones by 13% in the median and were mostly too high, most of all in the magnets Fe and FeSn, at 1.7 and 2.6 times the measured."}, "notes": ["BoltzTraP2 interpolated the bands from 140 irreducible k-points. The sums over the Fermi surface are at 300 K, without spin–orbit coupling. The plasma frequency is Drude's, unscreened. All electrons are taken to have one mean free path λ, which isn't calculated. Correlations that make electrons heavier are left out."], "structure": {"cell": {"a": 4.08}, "sites": [["Ti", "3c", 0, 0.5, 0.5], ["Pt", "1a", 0, 0, 0], ["N", "1b", 0.5, 0.5, 0.5]], "relaxed_in": "r²SCAN", "starting_structure": "a calculated one from the Alexandria database"}, "values": {"plasma_frequency_eV": 3.64, "rms_fermi_velocity_1e5_m_per_s": 3.99, "resistivity_times_mean_free_path_1e-16_ohm_m2": 16.2}, "ground_state": {"method": "r²SCAN", "program": "dft", "energy_above_hull_meV_per_atom": 18, "magnetic_order": "none"}, "notes_on_the_results": {"notes": ["On their own k-mesh, these sums have 0.43 states per eV and atom at the Fermi level.", "The remaining notes are on the crystal's structure and ground state.", "The crystal lies 18 meV per atom above another structure of this formula, one from Alexandria in space group R-3c."]}, "run_times": {"this_property": ["r²SCAN single point with band energies, 3 runs (5 atoms, 686 k-points): from 6 s (bands at 55 k-points) to 12 s (bands at 320 k-points) on 4 vCPUs (AMD EPYC), summing to 26 s.", "BoltzTraP2, band interpolation and Boltzmann transport, 2 runs (5 atoms, 6 bands): 7 s (140 irreducible k-points) and 8 s (55 irreducible k-points) on 4 vCPUs (Intel Xeon).", "Together these used 2.7 vCPU-minutes."]}}